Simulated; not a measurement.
{"formula": "InVI4", "space_group": "C2/m", "property": "relaxed structure and formation energy", "method": {"name": "r²SCAN+U+rVV10 (U = 1 eV on V)", "program": "our DFT code", "known_error": "On oxides and halides with a U in our tests, it missed measured formation enthalpies by 0.03 eV per atom and volumes by 2% on average. Its competing phases and elements may have used any of our builds. Put on one zero, their energies agreed within 0.13 meV per atom in nine of ten, but about one magnetic run in fifty ended in another state."}, "notes": ["A learned potential took the relaxation's first steps, and DFT finished it. No distortion of lower symmetry was looked for, except any that an order of spins or orbitals brings, so the crystal may be unstable against one.", "The values with spin–orbit coupling rest on a further run, with no atom moved and the spins started along c. All the others leave it out. In our tests on six compounds, our DFT code and VASP differed by 0.01 eV per atom on average in the coupling's effect on the formation energy.", "The hull is built from a list of measured and predicted phases of these elements, in the same method. Most of those were relaxed by a learned potential and then loosely by DFT, which in a few left the potential's cell as it was.", "The energies of the metals with a U, and of O₂, F₂ and Cl₂, each have a shift that is fitted to measured formation enthalpies.", "The states at the Fermi level are averaged over about 0.1 eV.", "A label such as I1 counts that element's sites, in the structure's order.", "The formation energy is relative to fcc In, V's fitted energy and solid I₂.", "Our list of phases has no other structure of this formula, so none was compared.", "r²SCAN+U+rVV10 can choose the wrong magnetic order, or give one to a crystal that really has none."], "caution": "Some of these results are doubtful; see the notes after them.", "values": {"formation_energy_eV_per_atom": -0.629, "energy_above_hull_meV_per_atom": 52, "band_gap_eV": 0.0, "states_at_fermi_level_per_eV_per_atom": 0.25, "unenhanced_sommerfeld_coefficient_mJ_per_K2_per_mol_of_atoms": 0.58, "density_g_per_cm3": 5.24, "volume_Å3_per_atom": 35.56, "magnetic_order": "ferromagnetic", "kind_of_order_is_decided_in_this_method": false, "net_moment_μB_per_formula_unit": 2.29, "formation_energy_with_spin_orbit_eV_per_atom": -0.614, "band_gap_with_spin_orbit_eV": 0.0, "states_at_fermi_level_with_spin_orbit_per_eV_per_atom": 0.25, "dimensions_of_bonding": 2, "is_polar": false, "nearest_neighbours_Å": {"V–I": 2.85, "In–I": 3.1}, "neighbours": {"In": "6 I (2 at 3.10 and 4 at 3.11 Å) [InI₆ octahedron, angles 83 to 97°]", "V": "6 I (2 at 2.85 and 4 at 2.87 Å) [VI₆ octahedron, angles 87 to 93°]", "I1": "2 V at 2.87 Å and 1 In at 3.10 Å", "I2": "1 V at 2.85 Å and 2 In at 3.11 Å"}, "lowest_mixture_of_other_formulas": [{"formula": "VI2", "space_group": "P-3m1", "share_of_atoms": 0.5, "formation_energy_eV_per_atom": -0.774, "structure_is_from": "the Materials Project"}, {"formula": "In2I3", "space_group": "P2_12_12_1", "share_of_atoms": 0.278, "formation_energy_eV_per_atom": -0.566, "structure_is_by_analogy": true}, {"formula": "InI3", "space_group": "C2/m", "share_of_atoms": 0.222, "formation_energy_eV_per_atom": -0.614, "structure_is_by_analogy": true}], "energy_above_that_mixture_meV_per_atom": 52}, "structure": {"cell": {"a": 13.762, "b": 4.169, "c": 7.576, "beta": 101}, "sites": [["In", "2a", 0, 0, 0], ["V", "2d", 0, 0.5, 0.5], ["I", "4i", 0.1196, 0, 0.3912], ["I", "4i", 0.372, 0, 0.1566]], "relaxed_in": "r²SCAN+U+rVV10 (U = 1 eV on V)", "before_relaxation": {"source": "a calculated one from the Alexandria database", "space_group": "C2/m", "cell": {"a": 14.574, "b": 4.208, "c": 7.952, "beta": 102.5}, "sites": [["In", "2a", 0, 0, 0], ["V", "2d", 0, 0.5, 0.5], ["I", "4i", 0.108, 0, 0.4013], ["I", "4i", 0.3813, 0, 0.1755]]}}, "notes_on_the_results": {"notes": ["Through its 6 I, In shares edges with 2 In and 4 V. Through its 6 I, V shares edges with 4 In and 2 V.", "The strongest bonds, judged by their lengths, form layers, and the shortest contact between those is I–I at 4.19 Å.", "The magnetic order is undecided, since the lowest states are too close to rank with confidence.", "Occupations of the d shells' natural orbitals, out of 1 for each spin, with U = 1 eV on V: V, majority 0.99, 0.97, 0.96, 0.21, 0.20 and minority 0.14 × 2, 0.04 × 2, 0.03.", "The electrons with a U may settle in several states, and this is the lowest that a search found in this cell.", "It has no gap, as the valence and conduction bands overlap, by at least 0.69 eV.", "With spin–orbit coupling it has no gap, as the valence and conduction bands, of both spins together, overlap by at least 0.74 eV. Without it there is none, as they overlap by at least 0.69 eV. The two overlaps come from different k-points, so a change in them needn't all be the coupling's.", "The crystal comes out as a metal with its U, which suits insulators: a U favours moments, and an order of charges or orbitals that would open a gap can be missed."]}, "run_times": {"relaxation_and_ground_state": ["The learned potential PET-OMat, first guess at the structure, which DFT may not use (6 atoms): 8 s on 4 vCPUs (AMD EPYC).", "Our DFT code, r²SCAN+U+rVV10 single point, 9 runs (6 atoms): from 8 s (24 k-points, spin-polarised, light settings) to 28 s (48 k-points, spin-polarised) on 4 vCPUs, summing to 3.3 min.", "Our DFT code, r²SCAN+U+rVV10 single point, 6 runs (spin-polarised, light settings): from 7 s (12 atoms, 49 k-points) to 50 s (24 atoms, 24 k-points) on 16 vCPUs, summing to 1.8 min.", "Our DFT code, r²SCAN+U+rVV10 search for the lowest filling of the orbitals, 2 runs (6 atoms, 12 k-points, spin-polarised, light settings): 19 to 23 s each on 4 vCPUs (Intel Xeon).", "Our DFT code, r²SCAN+U+rVV10 relaxation, 3 runs (spin-polarised): from 19 s (6 atoms, 432 k-points, 4 steps) to 32 s (6 atoms, 200 k-points, 7 steps) on 16 vCPUs, summing to 75 s.", "Our DFT code, r²SCAN+U+rVV10 single point with band energies, 3 runs (6 atoms, 432 k-points, spin-polarised): from 10 s (bands at 5 k-points) to 20 s (bands at 12 k-points) on 16 vCPUs (AMD EPYC), summing to 48 s.", "Our DFT code, r²SCAN+U+rVV10 single point with density of states (6 atoms, 96 k-points, 768-point k-mesh for the density of states, spin-polarised): 14 s on 16 vCPUs (AMD EPYC).", "Our DFT code, r²SCAN+U+rVV10+SOC single point with density of states (6 atoms, 96 k-points, 768-point k-mesh for the density of states): 23 s on 16 vCPUs (AMD EPYC).", "Our DFT code, r²SCAN+U+rVV10+SOC single point with band energies (6 atoms, 96 k-points, bands at 14 k-points): 32 s on 16 vCPUs (Intel Xeon).", "Together these used 97 vCPU-minutes."]}}